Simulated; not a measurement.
{"formula": "Tl9InTe6", "space_group": "I4/m", "property": "relaxed structure and formation energy", "method": {"name": "r²SCAN+rVV10", "program": "our DFT code"}, "notes": ["A learned potential took the relaxation's first steps, and DFT finished it. No distortion of lower symmetry was looked for, except any that an order of spins or orbitals brings, so the crystal may be unstable against one.", "The values with spin–orbit coupling rest on a further run, with no atom moved. All the others leave it out. In our tests on six compounds, our DFT code and VASP differed by 0.01 eV per atom on average in the coupling's effect on the formation energy.", "The hull is built from a list of measured and predicted phases of these elements, in the same method. Most of those were relaxed by a learned potential and then loosely by DFT, which in a few left the potential's cell as it was.", "Without spin–orbit coupling, which lowers free atoms of Tl, Pb, Bi and Po, the cohesive energy is too high.", "A label such as Tl1 counts that element's sites, in the structure's order.", "The formation energy is relative to hcp Tl, fcc In and trigonal Te.", "Our list of phases has no other structure of this formula, so none was compared."], "caution": "Some of these results are doubtful; see the notes after them.", "structure": {"cell": {"a": 8.898, "c": 12.81}, "sites": [["Tl", "2a", 0, 0, 0], ["Tl", "16i", 0.145, 0.3517, 0.16], ["In", "2b", 0, 0, 0.5], ["Te", "4e", 0, 0, 0.2682], ["Te", "8h", 0.1751, 0.6483, 0]], "relaxed_in": "r²SCAN+rVV10", "before_relaxation": {"source": "a calculated one from the Alexandria database", "space_group": "I4/m", "cell": {"a": 8.982, "c": 13.167}, "sites": [["Tl", "2a", 0, 0, 0], ["Tl", "16i", 0.1465, 0.3526, 0.1575], ["In", "2b", 0, 0, 0.5], ["Te", "4e", 0, 0, 0.2685], ["Te", "8h", 0.1739, 0.6482, 0]]}}, "values": {"formation_energy_eV_per_atom": -0.369, "energy_above_hull_meV_per_atom": 6, "cohesive_energy_eV_per_atom": 2.8, "band_gap_eV": 0.0, "states_at_fermi_level_per_eV_per_atom": 0.016, "unenhanced_sommerfeld_coefficient_mJ_per_K2_per_mol_of_atoms": 0.04, "density_g_per_cm3": 8.91, "volume_Å3_per_atom": 31.7, "magnetic_order": "none", "formation_energy_with_spin_orbit_eV_per_atom": -0.313, "band_gap_with_spin_orbit_eV": 0.0, "states_at_fermi_level_with_spin_orbit_per_eV_per_atom": 0.03, "dimensions_of_bonding": 3, "is_polar": false, "nearest_neighbours_Å": {"In–Te": 2.97, "Tl–Te": 3.17}, "neighbours": {"Tl1": "6 Te (2 at 3.44 and 4 at 3.50 Å) [TlTe₆ octahedron]", "Tl2": "5 Te at 3.17 to 3.66 Å and 4 Tl (3 at 3.48 and 1 at 3.69 Å) [1 more Te at 4.36 Å]", "In": "6 Te (2 at 2.97 and 4 at 3.18 Å) [InTe₆ octahedron]", "Te1": "1 In at 2.97 Å and 9 Tl (1 at 3.44, 4 at 3.55 and 4 at 3.66 Å)", "Te2": "7 Tl at 3.17 to 3.51 Å and 1 In at 3.18 Å"}, "shortest_distances_of_other_pairs_Å": {"Tl–In": 3.99}, "lowest_mixture_of_other_formulas": [{"formula": "Tl2Te", "space_group": "C2/c", "share_of_atoms": 0.75, "formation_energy_eV_per_atom": -0.342, "structure_is_from": "the Materials Project"}, {"formula": "TlInTe2", "space_group": "I4/mcm", "share_of_atoms": 0.25, "formation_energy_eV_per_atom": -0.476, "structure_is_from": "the Materials Project"}], "energy_above_that_mixture_meV_per_atom": 6}, "notes_on_the_results": {"notes": ["The states at the Fermi level are averaged over about 0.1 eV. The mesh of k-points doesn't resolve so few, so they and the Sommerfeld coefficient are only rough.", "Through its 6 Te, Tl1 shares faces with 8 Tl, and corners with 16 Tl (Tl–Te–Tl 105 to 132°) and 6 In. Through its 5 Te, Tl2 shares faces with 2 Tl and 1 In, edges with 7 Tl, and corners with 14 Tl (Tl–Te–Tl 58 to 153°) and 2 In. Through its 6 Te, In shares faces with 8 Tl, and corners with 22 Tl.", "No moments survive from a start with parallel spins.", "Any gap is under 0.05 eV, as the valence and conduction bands touch or nearly do.", "With spin–orbit coupling it has no gap, as the valence and conduction bands overlap by at least 0.11 eV. Without it there is none, as they touch.", "Its bands, in r²SCAN+rVV10, touch or overlap only slightly, and that functional can close a real gap."], "on_the_method": {"known_error": "On compounds with a large volume per atom in our tests, it missed measured formation enthalpies by 0.06 eV per atom and volumes by 1.7% on average. Its competing phases and elements may have used any of our builds. Put on one zero, their energies agreed within 0.13 meV per atom in nine of ten, but about one magnetic run in fifty ended in another state."}}, "run_times": {"relaxation_and_ground_state": ["The learned potential PET-MAD, first guess at the structure, which DFT may not use (16 atoms): 9 s on 4 vCPUs (AMD EPYC).", "Our DFT code, r²SCAN+rVV10 single point, 3 runs (16 atoms): from 12 s (3×3×3 k-mesh, light settings) to 21 s (16 k-points, spin-polarised) on 4 vCPUs (Intel Xeon), summing to 50 s.", "Our DFT code, r²SCAN+rVV10 relaxation, 3 runs (16 atoms): from 15 s (75 k-points, 4 steps) to 22 s (4×4×4 k-mesh, 7 steps) on 16 vCPUs (Intel Xeon), summing to 57 s.", "Our DFT code, r²SCAN+rVV10 single point with band energies, 2 runs (16 atoms, 4×4×4 k-mesh): 10 s (bands at 10 k-points) and 20 s (bands at 42 k-points) on 16 vCPUs (Intel Xeon).", "Our DFT code, r²SCAN+rVV10 single point with density of states (16 atoms, 4×4×4 k-mesh, 8×8×8 k-mesh for the density of states): 25 s on 16 vCPUs (Intel Xeon).", "Our DFT code, r²SCAN+rVV10+SOC single point with density of states (16 atoms, 4×4×4 k-mesh, 8×8×8 k-mesh for the density of states): 66 s on 16 vCPUs (Intel Xeon).", "Our DFT code, r²SCAN+rVV10+SOC single point with band energies (16 atoms, 4×4×4 k-mesh, bands at 10 k-points): 32 s on 16 vCPUs (Intel Xeon).", "Together these used 60 vCPU-minutes."]}}